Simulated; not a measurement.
{"formula": "K2Ti2Se5", "space_group": "C2/c", "property": "relaxed structure and formation energy", "method": {"name": "r²SCAN+rVV10", "program": "dft"}, "notes": ["A learned potential took the relaxation's first steps, and DFT finished it. No distortion of lower symmetry was looked for, except any that an order of spins or orbitals brings, so the crystal may be unstable against one.", "The hull is built from a list of measured and predicted phases of these elements, in the same method. Most of those were relaxed by a learned potential and then loosely by DFT, which in a few left the potential's cell as it was.", "In our tests the cohesive energies of 22 transition metals missed by 0.4 eV per atom on average, and a compound carries its elements' errors in proportion.", "A label such as Se1 counts that element's sites, in the structure's order.", "The formation energy is relative to bcc K, ω-Ti (lower in r²SCAN+rVV10 than its usual form) and trigonal Se.", "Our list of phases has no other structure of this formula, so none was compared.", "The gap in r²SCAN+rVV10 is typically 20 to 30% too narrow, by our tests."], "values": {"formation_energy_eV_per_atom": -1.376, "energy_above_hull_meV_per_atom": 23, "cohesive_energy_eV_per_atom": 4.17, "band_gap_eV": 1.12, "gap_is_direct": false, "least_direct_gap_eV": 1.3, "density_g_per_cm3": 3.91, "volume_Å3_per_atom": 26.85, "magnetic_order": "none", "dimensions_of_bonding": 3, "is_polar": false, "nearest_neighbours_Å": {"Ti–Se": 2.38, "K–Se": 3.19}, "neighbours": {"K": "8 Se at 3.19 to 3.57 Å [1 more Se at 4.06 Å]", "Ti": "5 Se at 2.38 to 2.62 Å [distorted TiSe₅ trigonal bipyramid]", "Se1": "2 Ti at 2.52 Å (128° apart) and 4 K (2 at 3.52 and 2 at 3.57 Å)", "Se2": "2 Ti at 2.48 and 2.50 Å (97° apart) and 3 K (1 at 3.19, 1 at 3.40 and 1 at 3.49 Å)", "Se3": "2 Ti at 2.38 and 2.62 Å (89° apart) and 3 K (1 at 3.26, 1 at 3.43 and 1 at 3.47 Å)"}, "shortest_distances_of_other_pairs_Å": {"Ti–Ti": 3.5, "K–Ti": 3.87}, "lowest_mixture_of_other_formulas": [{"formula": "K2TiSe3", "space_group": "C2/c", "share_of_atoms": 0.667, "formation_energy_eV_per_atom": -1.446, "structure_is_by_analogy": true}, {"formula": "TiSe2", "space_group": "P-3m1", "share_of_atoms": 0.333, "formation_energy_eV_per_atom": -1.304, "structure_is_from": "the Materials Project"}], "energy_above_that_mixture_meV_per_atom": 23}, "structure": {"cell": {"a": 10.84, "b": 7.639, "c": 12.282, "beta": 108.1}, "sites": [["K", "8f", 0.2202, 0.1595, 0.3136], ["Ti", "8f", 0.097, 0.3461, 0.9419], ["Se", "4e", 0, 0.799, 0.25], ["Se", "8f", 0.0178, 0.3704, 0.1116], ["Se", "8f", 0.1903, 0.0476, 0.0363]], "relaxed_in": "r²SCAN+rVV10", "before_relaxation": {"source": "a calculated one from the Open Quantum Materials Database", "space_group": "C2/c", "cell": {"a": 10.951, "b": 7.891, "c": 12.434, "beta": 108.5}, "sites": [["K", "8f", 0.2211, 0.1635, 0.3157], ["Ti", "8f", 0.0981, 0.3506, 0.9416], ["Se", "4e", 0, 0.7852, 0.25], ["Se", "8f", 0.0131, 0.37, 0.1075], ["Se", "8f", 0.1871, 0.0567, 0.0342]]}}, "notes_on_the_results": {"notes": ["Through its 5 Se, Ti shares edges with 2 Ti, and a corner with 1 Ti (Ti–Se–Ti 128°). That count leaves out K.", "The relaxed crystal is itself among the listed phases, one from OQMD.", "No moments survive from a start with parallel spins.", "The band gap is indirect, from Γ to the zone-boundary point k = (1, 0, 0). The least direct gap lies at the zone-boundary point k = (1, 0, 0). Here k is in the reciprocal axes of the conventional cell."], "on_the_method": {"known_error": "On compounds with a large volume per atom in our tests, it missed measured formation enthalpies by 0.06 eV per atom and volumes by 1.7% on average. Its competing phases and elements may have used any of our builds. Put on one zero, their energies agreed within 0.13 meV per atom in nine of ten, but about one magnetic run in fifty ended in another state."}}, "run_times": {"relaxation_and_ground_state": ["The learned potential PET-MAD, first guess at the structure, which DFT may not use (18 atoms): 12 s on 4 vCPUs (Intel Xeon).", "r²SCAN+rVV10 single point, 2 runs (18 atoms): 6 s (24 k-points, spin-polarised) and 16 s (96 k-points) on 16 vCPUs.", "r²SCAN+rVV10 relaxation (18 atoms, 24 k-points, 7 steps): 14 s on 16 vCPUs (Intel Xeon).", "r²SCAN+rVV10 single point with band energies, 2 runs (18 atoms, 24 k-points): 8 s (bands at 10 k-points) and 15 s (bands at 51 k-points) on 16 vCPUs (Intel Xeon).", "Together these used 17 vCPU-minutes."]}}